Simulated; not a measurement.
{"material": "RhSi on AlAs(001)", "family": "semiconductors under one contact", "design": {"semiconductor": "AlAs", "face": "(001)", "contact": "RhSi"}, "name": "RhSi on AlAs(001)", "semiconductor": "AlAs", "semiconductor_face": "(001)", "contact": "RhSi", "contact_structure": "FeSi type", "contact_space_group": "P2_13", "spin": "none, so any magnetic order is left out", "terminating_element": null, "segregated_element": null, "method": "Periodic cells of alternating semiconductor and contact, each with two interfaces and its own orientation of the contact, which takes the strain. The learned potential PET-MAD chose each cell's endings and arrangement. Our DFT code then relaxed all but the semiconductor's middle in r²SCAN (PAW, 480 eV). A barrier joins r²SCAN's Fermi level to the bulk's HSE06 band edges through the electrostatic potential in that middle, with spin–orbit coupling in the valence edge. It and the interface energy are means of the cell's two interfaces. The interface energy is against the bulk semiconductor and the strained contact, whose strain energy is the learned potential's, at the chemical potentials given, which are in the middle of any range that is left free, and against the pure element for any added atoms. That with no reservoir has each cell at the potentials that favour it least, of those that the two crystals allow. A relaxation has settled once its forces are under 0.12 eV/Å and the next step promises under 0.03 eV, or once they are under 0.35 eV/Å and two steps have gained under 0.03 eV.", "check_against_measurements": {"summary": "The calculated electron barriers were compared with 84 published values, for cleanly laid metals and a few silicides on 16 semiconductors, and their difference between two semiconductors under one contact was 0.42 eV off (root mean square), or 0.38 eV without two partly finished cases. Diamond, SiC, GaN and ZnO were then set aside, as their barriers had been 0.6 to 1.2 eV off in separate checks of changing the contact, and on the other eleven it was 0.30 eV off, against 0.58 eV for predicting none, with barriers that were 0.16 eV too low on average, and nearly 0.4 eV on ZnS, ZnTe and CdTe. The difference between two contacts on one III–V crystal was worse than predicting none, and so was that between two nitrides or other such compounds on Si or Ge. On Ge, counting a later comparison, six of the seven contacts that were calculated under 0.35 eV measure 0.49 to 0.60. The ordered alloys, InAs, GaSb, AlSb, AlP, BP, BAs, BeTe, CdSe, the polar faces of CdS, compound contacts on any of these but Si and Ge, hole barriers, interface energies and the effect of changing the face are unchecked.", "properties": {"electron barrier": {"bar": "missed, with an error in a change of 0.42 eV, against a bar of 0.40 and 1.50 for predicting no change, once two partly finished cases are counted", "least_change_taken_as_resolved": "0.45 eV"}}, "failed": {"a barrier's change between two contacts on one III–V crystal": "an error in a change of 0.22 eV, against a bar of 0.40 and 0.17 for predicting no change", "a barrier's change between two nitrides or other such compounds on Si or Ge": "an error in a change of 0.36 eV, against a bar of 0.40 and 0.26 for predicting no change"}}, "notes": ["arsenic's chemical potential is against its layers as r²SCAN relaxed them, which lie much further apart than in grey arsenic", "every interface is clean and at 0 K; the search lets the outer 3 to 4 Å of each crystal mix, which for a reactive metal can take up most or all of the contact, as that may be only 11 Å thick", "the search is short and can miss the lowest arrangement, and the barriers have no image lowering or band bending", "the k-mesh is shifted to leave out the zone's centre, so states at a band's very edge aren't sampled; a negative barrier means that the Fermi level lies in the band, and its size is rough", "VASP supplied the band edges' small steps from the k-mesh to the true extrema, and the spin–orbit shift"], "electron_barrier_eV": 0.9, "hole_barrier_eV": 1.09, "hse06_band_gap_eV": 1.99, "interface_energy_J_per_m2": 1.27, "interface_energy_with_no_reservoir_J_per_m2": 1.94, "values_are": "means over the cells", "cells_without_a_result": 0, "barrier_standard_error_eV": 0.08, "barrier_standard_error_is": "from the difference between a cell's two interfaces", "chemical_potentials_against_the_elements_eV": {"Al": -0.63, "As": -0.63, "Rh": -0.81, "Si": -0.81}, "cells": [{"contact_face": "(110)", "contact_strains_percent": [5.0, -1.0], "area_angstrom2": 96.7, "formula": "Al56As48Rh57Si51", "electron_barrier_eV": 0.96, "hole_barrier_eV": 1.03, "interface_energy_J_per_m2": 1.13, "rough_electron_barriers_at_the_semiconductors_upper_and_lower_faces_from_the_field_in_its_middle_eV": [1.15, 0.78], "k_mesh": [4, 2, 1], "largest_force_eV_per_angstrom": 0.067, "relaxation_settled": true, "thickest_mixed_layer_angstrom": 0.0, "contact_atoms": 108, "contact_atoms_over_3.6_angstrom_from_the_semiconductors": 72, "structure_from_the_learned_potential": {"lattice_angstrom": [[8.028, 0.0, 0.0], [0.0, 12.041, 0.0], [-0.691, 2.148, 39.391]], "species": ["Si", "Si", "Si", "Si", "Si", "Si", "Si", "Si", "Si", "Rh", "Rh", "Rh", "Si", "Si", "Si", "Rh", "Rh", "Rh", "Rh", "Rh", "Rh", "Si", "Si", "Rh", "Rh", "Si", "Rh", "Al", "Al", "Al", "Al", "Al", "Al", "Al", "As", "As", "As", "As", "As", "As", "Al", "Al", "Al", "Al", "Al", "Al", "As", "As", "As", "As", "As", "As", "Al", "Al", "Al", "Al", "Al", "Al", "As", "As", "As", "As", "As", "As", "Al", "Al", "Al", "Al", "Al", "Al", "As", "As", "As", "As", "As", "As", "Al", "Al", "Al", "Al", "Al", "Al", "As", "As", "As", "As", "As", "As", "Al", "Al", "Al", "Al", "Al", "Al", "As", "As", "As", "As", "As", "As", "Al", "Al", "Al", "Al", "Al", "Al", "As", "As", "As", "As", "As", "As", "Al", "Al", "Al", "Al", "Al", "Al", "As", "As", "As", "As", "As", "As", "Al", "Al", "Al", "Al", "Al", "Al", "Al", "Rh", "Rh", "Rh", "Rh", "Rh", "Rh", "Rh", "Si", "Si", "Rh", "Rh", "Si", "Si", "Si", "Si", "Si", "Si", "Si", "Si", "Si", "Si", "Rh", "Rh", "Rh", "Rh", "Rh", "Rh", "Rh", "Rh", "Rh", "Rh", "Rh", "Rh", "Si", "Si", "Si", "Si", "Si", "Si", "Si", "Si", "Si", "Si", "Si", "Si", "Rh", "Rh", "Rh", "Rh", "Rh", "Rh", "Rh", "Rh", "Rh", "Rh", "Rh", "Rh", "Si", "Si", "Si", "Si", "Si", "Si", "Si", "Si", "Si", "Si", "Si", "Si", "Rh", "Rh", "Rh", "Rh", "Rh", "Rh", "Rh", "Rh", "Rh", "Rh", "Rh", "Rh"], "cartesian_positions_angstrom": [[5.642, 6.339, -14.514], [2.985, 10.342, -14.477], [0.285, 2.313, -14.467], [7.349, 8.612, -13.913], [2.0, 4.613, -13.867], [4.717, 0.576, -13.789], [4.707, 3.685, -13.367], [2.062, 7.724, -13.383], [7.48, 11.754, -13.352], [3.897, 6.324, -12.879], [6.546, 2.28, -12.852], [1.348, 10.284, -12.783], [7.346, 4.609, -12.695], [2.068, 0.61, -12.611], [4.714, 8.66, -12.601], [6.612, 6.952, -12.185], [1.213, 2.941, -12.098], [6.709, 9.921, -12.042], [4.045, 10.916, -11.961], [1.229, 5.878, -11.973], [3.928, 1.886, -11.89], [0.345, 8.382, -11.442], [3.01, 4.333, -11.294], [0.057, 0.359, -11.196], [5.369, 4.471, -11.162], [5.638, 0.405, -11.004], [2.689, 8.284, -11.014], [7.234, 2.62, -10.534], [4.666, 6.804, -10.54], [2.131, 10.628, -10.414], [2.145, 2.042, -9.999], [5.345, 9.87, -9.975], [7.148, 5.999, -9.915], [1.724, 6.169, -9.544], [6.223, 3.929, -8.686], [5.821, 11.911, -8.588], [1.83, 0.091, -8.543], [5.884, 7.917, -8.512], [2.099, 8.329, -8.475], [2.243, 4.016, -8.426], [8.016, 8.055, -7.202], [7.851, 12.036, -7.139], [3.886, -0.004, -7.121], [0.146, 4.043, -7.128], [4.222, 3.953, -7.089], [3.997, 8.002, -6.973], [4.026, 1.974, -5.678], [4.039, 5.956, -5.659], [4.007, 10.055, -5.657], [8.008, 2.015, -5.718], [8.039, 6.059, -5.728], [7.999, 10.035, -5.712], [6.021, 10.034, -4.257], [6.021, 2.007, -4.257], [6.021, 6.021, -4.257], [2.007, 10.034, -4.257], [2.007, 2.007, -4.257], [2.007, 6.021, -4.257], [6.021, 0.0, -2.838], [6.021, 4.014, -2.838], [6.021, 8.028, -2.838], [2.007, 12.041, -2.838], [2.007, 4.014, -2.838], [2.007, 8.028, -2.838], [0.0, 8.028, -1.419], [0.0, 0.0, -1.419], [0.0, 4.014, -1.419], [4.014, 8.028, -1.419], [4.014, 0.0, -1.419], [4.014, 4.014, -1.419], [0.0, 10.034, 0.0], [0.0, 2.007, 0.0], [0.0, 6.021, 0.0], [4.014, 10.034, 0.0], [4.014, 2.007, 0.0], [4.014, 6.021, 0.0], [2.007, 6.021, 1.419], [2.007, 10.034, 1.419], [2.007, 2.007, 1.419], [6.021, 6.021, 1.419], [6.021, 10.034, 1.419], [6.021, 2.007, 1.419], [2.007, 8.028, 2.838], [2.007, 0.0, 2.838], [2.007, 4.014, 2.838], [6.021, 8.028, 2.838], [6.021, 0.0, 2.838], [6.021, 4.014, 2.838], [4.014, 4.014, 4.257], [4.014, 8.028, 4.257], [4.014, 0.0, 4.257], [8.028, 4.014, 4.257], [8.028, 8.028, 4.257], [8.028, 0.0, 4.257], [4.0, 6.012, 5.665], [4.037, 10.025, 5.674], [4.013, 2.024, 5.658], [8.014, 6.003, 5.697], [8.04, 10.033, 5.696], [8.014, 2.023, 5.695], [2.02, 2.09, 7.078], [2.041, 10.01, 7.091], [5.985, 5.974, 7.102], [5.989, 2.028, 7.11], [2.012, 5.982, 7.102], [6.028, 10.047, 7.118], [2.121, 0.051, 8.393], [6.014, 7.99, 8.499], [2.031, 7.976, 8.517], [6.012, 0.031, 8.538], [5.877, 4.0, 8.592], [2.004, 4.038, 8.616], [0.128, 0.109, 9.738], [8.024, 7.95, 9.89], [4.037, 7.88, 9.947], [7.927, 4.01, 9.906], [3.988, 0.087, 9.988], [3.941, 3.991, 10.21], [0.142, 10.101, 11.016], [0.13, 2.015, 11.244], [3.961, 9.996, 11.235], [4.143, 6.064, 11.605], [-0.107, 5.956, 11.46], [4.004, 1.911, 11.676], [6.252, 10.333, 12.404], [1.968, 6.521, 12.641], [6.261, 1.581, 12.693], [1.683, 9.534, 12.789], [6.287, 6.801, 13.204], [1.257, 2.689, 13.354], [3.948, 10.783, 13.586], [3.209, 1.122, 14.122], [0.422, 5.017, 14.13], [5.88, 8.976, 14.396], [5.937, 11.916, 14.389], [0.695, 7.963, 14.415], [3.143, 4.112, 14.485], [7.22, 2.464, 14.962], [7.64, 10.375, 15.033], [4.879, 2.497, 15.034], [1.97, 10.548, 15.039], [4.665, 6.5, 15.138], [2.283, 6.313, 15.163], [6.411, 4.808, 15.266], [1.161, 0.857, 15.326], [3.825, 8.801, 15.505], [1.256, 3.795, 16.0], [3.951, 11.889, 16.073], [6.72, 7.609, 16.083], [6.617, 0.734, 16.648], [1.275, 8.73, 16.678], [3.979, 4.7, 16.693], [3.165, 2.34, 16.728], [0.557, 6.32, 16.766], [5.867, 10.47, 16.811], [0.536, 10.942, 17.485], [5.853, 2.926, 17.473], [3.234, 6.96, 17.544], [3.176, 9.975, 17.529], [5.892, 5.868, 17.6], [0.488, 1.939, 17.468], [4.558, 0.423, 18.364], [7.279, 8.391, 18.327], [1.958, 4.379, 18.334], [2.21, 0.447, 18.227], [4.923, 8.514, 18.284], [7.613, 4.378, 18.262], [1.337, 6.695, 18.97], [3.97, 2.731, 18.946], [6.693, 10.734, 18.977], [1.301, 9.74, 19.365], [4.026, 5.703, 19.37], [6.644, 1.748, 19.374], [3.928, 10.766, 19.964], [6.634, 6.692, 19.954], [1.294, 2.705, 19.97], [3.229, 8.456, 20.005], [5.916, 4.334, 20.02], [0.533, 0.42, 19.964], [5.93, 8.955, 20.766], [0.571, 4.925, 20.773], [3.22, 0.955, 20.806], [0.544, 7.924, 20.834], [3.217, 3.937, 20.86], [5.869, 11.97, 20.828], [1.902, 10.462, 21.59], [4.625, 6.43, 21.589], [7.307, 2.398, 21.63], [7.605, 10.483, 21.598], [2.278, 6.438, 21.619], [4.946, 2.437, 21.635], [6.704, 4.705, 22.25], [1.313, 0.729, 22.236], [4.03, 8.736, 22.228], [6.682, 7.723, 22.654], [1.328, 3.745, 22.707], [3.988, 11.778, 22.686], [1.281, 8.735, 23.256], [3.966, 4.723, 23.284], [6.646, 0.707, 23.295], [0.562, 6.378, 23.275], [3.244, 2.414, 23.321], [5.9, 10.425, 23.258], [3.244, 6.947, 24.061], [5.934, 2.921, 24.08], [0.564, 10.982, 24.065], [5.892, 5.926, 24.092], [0.556, 1.92, 24.141], [3.207, 9.941, 24.062], [7.326, 8.41, 24.856], [1.955, 4.413, 24.931], [4.612, 0.401, 24.907]]}, "structure_relaxed_in_r2scan": {"lattice_angstrom": [[8.028, 0.0, 0.0], [0.0, 12.041, 0.0], [-0.719, 2.132, 39.254]], "species": ["Si", "Si", "Si", "Si", "Si", "Si", "Si", "Si", "Si", "Rh", "Rh", "Rh", "Si", "Si", "Si", "Rh", "Rh", "Rh", "Rh", "Rh", "Rh", "Si", "Si", "Rh", "Rh", "Si", "Rh", "Al", "Al", "Al", "Al", "Al", "Al", "Al", "As", "As", "As", "As", "As", "As", "Al", "Al", "Al", "Al", "Al", "Al", "As", "As", "As", "As", "As", "As", "Al", "Al", "Al", "Al", "Al", "Al", "As", "As", "As", "As", "As", "As", "Al", "Al", "Al", "Al", "Al", "Al", "As", "As", "As", "As", "As", "As", "Al", "Al", "Al", "Al", "Al", "Al", "As", "As", "As", "As", "As", "As", "Al", "Al", "Al", "Al", "Al", "Al", "As", "As", "As", "As", "As", "As", "Al", "Al", "Al", "Al", "Al", "Al", "As", "As", "As", "As", "As", "As", "Al", "Al", "Al", "Al", "Al", "Al", "As", "As", "As", "As", "As", "As", "Al", "Al", "Al", "Al", "Al", "Al", "Al", "Rh", "Rh", "Rh", "Rh", "Rh", "Rh", "Rh", "Si", "Si", "Rh", "Rh", "Si", "Si", "Si", "Si", "Si", "Si", "Si", "Si", "Si", "Si", "Rh", "Rh", "Rh", "Rh", "Rh", "Rh", "Rh", "Rh", "Rh", "Rh", "Rh", "Rh", "Si", "Si", "Si", "Si", "Si", "Si", "Si", "Si", "Si", "Si", "Si", "Si", "Rh", "Rh", "Rh", "Rh", "Rh", "Rh", "Rh", "Rh", "Rh", "Rh", "Rh", "Rh", "Si", "Si", "Si", "Si", "Si", "Si", "Si", "Si", "Si", "Si", "Si", "Si", "Rh", "Rh", "Rh", "Rh", "Rh", "Rh", "Rh", "Rh", "Rh", "Rh", "Rh", "Rh"], "cartesian_positions_angstrom": [[5.621, 6.316, -14.484], [2.991, 10.336, -14.46], [0.269, 2.321, -14.471], [7.319, 8.671, -13.915], [1.953, 4.677, -13.846], [4.679, 0.609, -13.789], [4.647, 3.68, -13.397], [2.013, 7.718, -13.381], [7.38, 11.756, -13.36], [3.807, 6.168, -12.857], [6.481, 2.179, -12.828], [1.333, 10.213, -12.758], [7.295, 4.601, -12.713], [1.99, 0.614, -12.666], [4.68, 8.645, -12.685], [6.546, 6.991, -12.26], [1.165, 2.978, -12.162], [6.696, 9.91, -11.988], [4.033, 10.935, -12.023], [1.131, 5.884, -11.826], [3.859, 1.874, -11.86], [0.344, 8.336, -11.46], [2.999, 4.293, -11.387], [0.046, 0.351, -11.179], [5.372, 4.39, -11.147], [5.616, 0.409, -11.051], [2.736, 8.294, -11.001], [7.252, 2.636, -10.555], [4.661, 6.763, -10.58], [2.124, 10.674, -10.455], [2.08, 2.03, -10.025], [5.231, 9.807, -10.007], [7.149, 5.933, -10.044], [1.861, 6.178, -9.543], [6.244, 3.946, -8.678], [5.864, 11.861, -8.638], [1.888, 0.091, -8.523], [5.855, 7.875, -8.542], [2.026, 8.341, -8.454], [2.22, 3.999, -8.418], [7.966, 8.063, -7.177], [7.88, 12.023, -7.17], [3.947, 0.015, -7.131], [0.142, 4.032, -7.097], [4.216, 3.976, -7.091], [3.97, 7.995, -6.991], [4.037, 1.989, -5.676], [4.03, 5.967, -5.65], [4.015, 10.059, -5.668], [8.012, 1.993, -5.713], [8.029, 6.059, -5.712], [7.994, 10.042, -5.704], [6.021, 10.034, -4.257], [6.021, 2.007, -4.257], [6.021, 6.021, -4.257], [2.007, 10.034, -4.257], [2.007, 2.007, -4.257], [2.007, 6.021, -4.257], [6.021, 0.0, -2.838], [6.021, 4.014, -2.838], [6.021, 8.028, -2.838], [2.007, 12.041, -2.838], [2.007, 4.014, -2.838], [2.007, 8.028, -2.838], [0.0, 8.028, -1.419], [0.0, 0.0, -1.419], [0.0, 4.014, -1.419], [4.014, 8.028, -1.419], [4.014, 0.0, -1.419], [4.014, 4.014, -1.419], [0.0, 10.034, 0.0], [0.0, 2.007, 0.0], [0.0, 6.021, 0.0], [4.014, 10.034, 0.0], [4.014, 2.007, 0.0], [4.014, 6.021, 0.0], [2.007, 6.021, 1.419], [2.007, 10.034, 1.419], [2.007, 2.007, 1.419], [6.021, 6.021, 1.419], [6.021, 10.034, 1.419], [6.021, 2.007, 1.419], [2.007, 8.028, 2.838], [2.007, 0.0, 2.838], [2.007, 4.014, 2.838], [6.021, 8.028, 2.838], [6.021, 0.0, 2.838], [6.021, 4.014, 2.838], [4.014, 4.014, 4.257], [4.014, 8.028, 4.257], [4.014, 0.0, 4.257], [8.028, 4.014, 4.257], [8.028, 8.028, 4.257], [8.028, 0.0, 4.257], [4.007, 6.012, 5.665], [4.044, 10.025, 5.674], [4.023, 2.023, 5.662], [8.02, 6.004, 5.692], [8.044, 10.034, 5.687], [8.022, 2.019, 5.688], [2.024, 2.082, 7.088], [2.042, 10.008, 7.093], [5.994, 5.97, 7.109], [6.007, 2.02, 7.119], [2.017, 5.978, 7.107], [6.04, 10.041, 7.121], [2.133, 0.039, 8.398], [6.024, 7.988, 8.496], [2.026, 7.975, 8.511], [6.025, 0.019, 8.541], [5.914, 3.994, 8.593], [2.014, 4.034, 8.617], [0.143, 0.101, 9.752], [8.028, 7.94, 9.91], [4.037, 7.893, 9.931], [7.951, 4.01, 9.952], [3.999, 0.094, 10.002], [3.971, 3.963, 10.192], [0.14, 10.086, 11.032], [0.152, 1.996, 11.261], [3.935, 9.995, 11.227], [4.181, 6.05, 11.532], [-0.093, 5.983, 11.501], [4.027, 1.92, 11.669], [6.227, 10.318, 12.397], [2.059, 6.318, 12.719], [6.27, 1.604, 12.736], [1.657, 9.521, 12.825], [6.173, 6.76, 13.171], [1.239, 2.646, 13.388], [3.93, 10.738, 13.619], [3.199, 1.108, 14.116], [0.364, 5.0, 14.155], [5.881, 8.991, 14.408], [5.912, 11.891, 14.428], [0.698, 7.914, 14.455], [3.096, 4.121, 14.477], [7.221, 2.424, 14.99], [7.635, 10.41, 15.063], [4.847, 2.492, 15.046], [1.971, 10.508, 15.064], [4.674, 6.519, 15.166], [2.271, 6.278, 15.196], [6.353, 4.767, 15.303], [1.177, 0.838, 15.393], [3.878, 8.854, 15.607], [1.241, 3.78, 16.012], [3.951, 11.901, 16.072], [6.767, 7.643, 16.07], [6.621, 0.733, 16.659], [1.288, 8.727, 16.671], [3.964, 4.703, 16.686], [3.096, 2.265, 16.724], [0.494, 6.229, 16.758], [5.822, 10.417, 16.813], [0.503, 11.012, 17.406], [5.789, 3.028, 17.378], [3.154, 7.078, 17.434], [3.127, 10.105, 17.627], [5.815, 5.984, 17.675], [0.416, 2.036, 17.59], [4.679, 0.46, 18.348], [7.369, 8.424, 18.294], [2.035, 4.414, 18.304], [2.215, 0.477, 18.25], [4.921, 8.517, 18.287], [7.584, 4.428, 18.257], [1.283, 6.775, 18.956], [3.942, 2.783, 18.933], [6.659, 10.807, 18.975], [1.258, 9.799, 19.354], [3.955, 5.763, 19.336], [6.6, 1.793, 19.35], [3.939, 10.76, 19.934], [6.622, 6.704, 19.928], [1.263, 2.709, 19.925], [3.122, 8.327, 19.962], [5.808, 4.236, 19.972], [0.441, 0.285, 19.935], [5.828, 9.061, 20.592], [0.472, 5.044, 20.597], [3.135, 1.058, 20.627], [0.445, 8.053, 20.91], [3.123, 4.047, 20.921], [5.792, 12.076, 20.931], [2.026, 10.492, 21.562], [4.715, 6.457, 21.546], [7.41, 2.445, 21.572], [7.595, 10.49, 21.548], [2.241, 6.466, 21.551], [4.919, 2.456, 21.572], [6.627, 4.784, 22.186], [1.273, 0.796, 22.184], [3.951, 8.803, 22.177], [6.608, 7.792, 22.584], [1.268, 3.785, 22.609], [3.937, 11.815, 22.596], [1.263, 8.745, 23.186], [3.932, 4.718, 23.195], [6.619, 0.718, 23.206], [0.422, 6.249, 23.191], [3.115, 2.267, 23.229], [5.786, 10.246, 23.172], [3.108, 7.052, 23.835], [5.811, 3.045, 23.861], [0.443, 11.09, 23.857], [5.772, 6.068, 24.17], [0.446, 2.034, 24.208], [3.107, 10.063, 24.167], [7.408, 8.446, 24.783], [2.012, 4.45, 24.815], [4.7, 0.426, 24.788]]}}, {"contact_face": "(110)", "contact_strains_percent": [5.0, -1.0], "area_angstrom2": 96.7, "formula": "Al48As42Rh56Si47", "electron_barrier_eV": 0.96, "hole_barrier_eV": 1.03, "interface_energy_J_per_m2": 1.26, "rough_electron_barriers_at_the_semiconductors_upper_and_lower_faces_from_the_field_in_its_middle_eV": [0.84, 1.09], "depth_of_the_deepest_atom_whose_bonding_differs_from_the_bulks_angstrom": 4.2, "k_mesh": [4, 2, 1], "largest_force_eV_per_angstrom": 0.095, "relaxation_settled": true, "thickest_mixed_layer_angstrom": 1.4, "contact_atoms": 103, "contact_atoms_over_3.6_angstrom_from_the_semiconductors": 62, "structure_from_the_learned_potential": {"lattice_angstrom": [[8.028, 0.0, 0.0], [0.0, 12.041, 0.0], [1.65, -0.248, 34.926]], "species": ["Rh", "Rh", "Rh", "Rh", "Rh", "Rh", "Si", "Si", "Si", "Si", "Si", "Si", "Si", "Al", "Si", "Si", "Rh", "Si", "Rh", "Rh", "Si", "Rh", "Rh", "Rh", "Rh", "Rh", "Rh", "Al", "Al", "Al", "Al", "Al", "Al", "As", "As", "As", "As", "As", "As", "Al", "Al", "Al", "Al", "Al", "Al", "As", "As", "As", "As", "As", "As", "Al", "Al", "Al", "Al", "Al", "Al", "As", "As", "As", "As", "As", "As", "Al", "Al", "Al", "Al", "Al", "Al", "As", "As", "As", "As", "As", "As", "Al", "Al", "Al", "Al", "Al", "Al", "As", "As", "As", "As", "As", "As", "Al", "Al", "Al", "Al", "Al", "Al", "As", "As", "As", "As", "As", "As", "Al", "Al", "Al", "Al", "Al", "Al", "As", "As", "As", "As", "As", "As", "Al", "Al", "Al", "Rh", "Rh", "Al", "Al", "Rh", "Rh", "Rh", "Rh", "Rh", "Rh", "Si", "Rh", "Si", "Si", "Rh", "Rh", "Si", "Si", "Si", "Si", "Si", "Si", "Si", "Si", "Si", "Rh", "Rh", "Rh", "Rh", "Rh", "Rh", "Rh", "Rh", "Rh", "Rh", "Rh", "Rh", "Si", "Si", "Si", "Si", "Si", "Si", "Si", "Si", "Si", "Si", "Si", "Si", "Rh", "Rh", "Rh", "Rh", "Rh", "Rh", "Rh", "Rh", "Rh", "Rh", "Rh", "Rh", "Si", "Si", "Si", "Si", "Si", "Si", "Si", "Si", "Si", "Si", "Si", "Si", "Rh", "Rh", "Rh", "Rh", "Rh", "Rh"], "cartesian_positions_angstrom": [[7.855, 2.716, -14.326], [5.179, 10.708, -14.303], [2.453, 6.69, -14.264], [7.894, 10.118, -13.652], [5.136, 6.024, -13.591], [2.499, 2.119, -13.483], [7.106, 0.472, -13.516], [4.364, 8.416, -13.464], [1.689, 4.452, -13.458], [4.371, 3.526, -12.954], [6.983, 7.501, -12.881], [1.725, 11.533, -12.818], [7.159, 4.55, -12.385], [4.506, 0.479, -12.324], [1.747, 8.624, -12.306], [6.134, 10.188, -12.103], [6.395, 2.262, -11.985], [3.393, 6.085, -11.883], [0.927, 6.28, -11.874], [3.705, 10.166, -11.815], [0.739, 2.116, -11.756], [5.085, 7.701, -11.286], [7.764, 11.814, -11.293], [2.344, 3.812, -11.171], [5.21, 4.705, -11.067], [7.788, 8.825, -11.069], [2.454, 0.735, -10.936], [4.218, 2.45, -10.467], [6.945, 6.327, -10.341], [1.841, 10.22, -10.116], [5.246, 9.981, -9.817], [1.873, 6.149, -9.67], [6.692, 1.657, -9.719], [5.977, 3.912, -8.708], [6.052, 7.961, -8.604], [2.033, 4.01, -8.598], [1.998, 0.105, -8.548], [2.051, 8.239, -8.485], [5.97, 11.854, -8.376], [0.009, 4.005, -7.206], [4.013, 4.006, -7.145], [0.039, 12.001, -7.09], [8.075, 8.065, -7.097], [4.032, 8.003, -7.072], [3.922, 0.022, -7.04], [4.009, 2.035, -5.666], [4.024, 5.992, -5.688], [4.025, 10.025, -5.667], [8.007, 2.018, -5.718], [8.016, 6.008, -5.732], [8.036, 10.029, -5.649], [6.021, 10.034, -4.257], [6.021, 2.007, -4.257], [6.021, 6.021, -4.257], [2.007, 10.034, -4.257], [2.007, 2.007, -4.257], [2.007, 6.021, -4.257], [6.021, 0.0, -2.838], [6.021, 4.014, -2.838], [6.021, 8.028, -2.838], [2.007, 12.041, -2.838], [2.007, 4.014, -2.838], [2.007, 8.028, -2.838], [0.0, 8.028, -1.419], [0.0, 0.0, -1.419], [0.0, 4.014, -1.419], [4.014, 8.028, -1.419], [4.014, 0.0, -1.419], [4.014, 4.014, -1.419], [0.0, 10.034, 0.0], [0.0, 2.007, 0.0], [0.0, 6.021, 0.0], [4.014, 10.034, 0.0], [4.014, 2.007, 0.0], [4.014, 6.021, 0.0], [2.007, 6.021, 1.419], [2.007, 10.034, 1.419], [2.007, 2.007, 1.419], [6.021, 6.021, 1.419], [6.021, 10.034, 1.419], [6.021, 2.007, 1.419], [2.007, 8.028, 2.838], [2.007, 0.0, 2.838], [2.007, 4.014, 2.838], [6.021, 8.028, 2.838], [6.021, 0.0, 2.838], [6.021, 4.014, 2.838], [4.014, 4.014, 4.257], [4.014, 8.028, 4.257], [4.014, 0.0, 4.257], [8.028, 4.014, 4.257], [8.028, 8.028, 4.257], [8.028, 0.0, 4.257], [3.979, 6.032, 5.681], [4.039, 10.019, 5.65], [3.989, 2.009, 5.678], [8.09, 5.982, 5.706], [8.028, 10.078, 5.725], [8.03, 2.006, 5.726], [6.022, 5.919, 6.989], [2.082, 10.131, 7.088], [5.977, 1.986, 7.107], [5.978, 10.06, 7.132], [2.019, 1.975, 7.179], [2.047, 6.012, 7.219], [1.439, 8.14, 8.403], [6.005, 7.909, 8.455], [5.97, 3.994, 8.564], [2.391, 0.014, 8.598], [2.388, 3.953, 8.624], [5.744, 0.03, 8.638], [8.026, 0.71, 9.308], [3.645, 8.255, 9.337], [0.222, 3.219, 9.475], [5.401, 9.948, 9.953], [2.582, 6.018, 10.028], [5.019, 5.993, 10.058], [7.806, 9.858, 10.097], [4.138, 3.597, 10.443], [4.177, 0.448, 10.604], [6.826, 7.521, 10.838], [1.448, 11.442, 10.833], [1.496, 8.427, 10.962], [6.794, 4.493, 10.988], [3.426, 10.247, 11.43], [6.81, 0.034, 11.53], [0.622, 6.145, 11.541], [5.863, 2.236, 11.47], [1.468, 3.725, 11.568], [4.164, 7.902, 11.698], [0.734, 1.382, 11.932], [3.295, 5.244, 12.148], [6.012, 9.328, 12.207], [3.298, 2.177, 12.306], [5.986, 6.243, 12.635], [0.709, 10.198, 12.633], [5.111, 12.036, 13.159], [7.701, 3.908, 13.178], [2.387, 8.011, 13.26], [2.805, 11.965, 13.166], [5.21, 3.891, 13.179], [8.033, 7.906, 13.333], [1.436, 5.414, 13.961], [6.828, 1.488, 13.983], [4.172, 9.468, 14.053], [4.083, 6.47, 14.134], [6.819, 10.528, 14.075], [1.445, 2.427, 14.074], [6.776, 5.783, 14.835], [1.48, 9.947, 14.853], [4.124, 1.838, 14.777], [6.061, 8.211, 14.88], [0.721, 0.223, 14.796], [3.323, 4.17, 14.823], [0.645, 7.17, 15.497], [3.393, 11.316, 15.419], [5.987, 3.256, 15.4], [3.309, 8.235, 15.888], [6.041, 0.23, 15.859], [0.63, 4.203, 15.856], [5.038, 5.918, 16.486], [7.776, 10.02, 16.502], [2.412, 1.905, 16.453], [2.669, 5.911, 16.515], [5.422, 9.936, 16.532], [8.075, 1.898, 16.498], [1.53, 11.479, 17.281], [4.111, 3.424, 17.221], [6.792, 7.401, 17.257], [1.411, 8.469, 17.36], [4.161, 0.457, 17.352], [6.754, 4.414, 17.348], [4.104, 7.878, 18.123], [6.841, 11.866, 18.099], [1.426, 3.878, 18.095], [3.432, 10.249, 18.174], [6.047, 2.174, 18.115], [0.69, 6.198, 18.151], [6.028, 9.214, 18.746], [0.702, 1.229, 18.721], [3.329, 5.223, 18.741], [0.666, 10.22, 19.107], [3.375, 2.237, 19.178], [5.972, 6.209, 19.147], [2.4, 7.953, 19.83], [5.13, 11.988, 19.842], [7.738, 3.915, 19.792], [8.03, 7.891, 19.787], [2.779, 11.967, 19.807], [5.324, 3.891, 19.74], [6.864, 1.476, 20.436], [1.462, 5.448, 20.516], [4.183, 9.45, 20.557]]}, "structure_relaxed_in_r2scan": {"lattice_angstrom": [[8.028, 0.0, 0.0], [0.0, 12.041, 0.0], [1.68, -0.316, 34.87]], "species": ["Rh", "Rh", "Rh", "Rh", "Rh", "Rh", "Si", "Si", "Si", "Si", "Si", "Si", "Si", "Al", "Si", "Si", "Rh", "Si", "Rh", "Rh", "Si", "Rh", "Rh", "Rh", "Rh", "Rh", "Rh", "Al", "Al", "Al", "Al", "Al", "Al", "As", "As", "As", "As", "As", "As", "Al", "Al", "Al", "Al", "Al", "Al", "As", "As", "As", "As", "As", "As", "Al", "Al", "Al", "Al", "Al", "Al", "As", "As", "As", "As", "As", "As", "Al", "Al", "Al", "Al", "Al", "Al", "As", "As", "As", "As", "As", "As", "Al", "Al", "Al", "Al", "Al", "Al", "As", "As", "As", "As", "As", "As", "Al", "Al", "Al", "Al", "Al", "Al", "As", "As", "As", "As", "As", "As", "Al", "Al", "Al", "Al", "Al", "Al", "As", "As", "As", "As", "As", "As", "Al", "Al", "Al", "Rh", "Rh", "Al", "Al", "Rh", "Rh", "Rh", "Rh", "Rh", "Rh", "Si", "Rh", "Si", "Si", "Rh", "Rh", "Si", "Si", "Si", "Si", "Si", "Si", "Si", "Si", "Si", "Rh", "Rh", "Rh", "Rh", "Rh", "Rh", "Rh", "Rh", "Rh", "Rh", "Rh", "Rh", "Si", "Si", "Si", "Si", "Si", "Si", "Si", "Si", "Si", "Si", "Si", "Si", "Rh", "Rh", "Rh", "Rh", "Rh", "Rh", "Rh", "Rh", "Rh", "Rh", "Rh", "Rh", "Si", "Si", "Si", "Si", "Si", "Si", "Si", "Si", "Si", "Si", "Si", "Si", "Rh", "Rh", "Rh", "Rh", "Rh", "Rh"], "cartesian_positions_angstrom": [[7.855, 2.805, -14.251], [5.205, 10.801, -14.242], [2.489, 6.802, -14.176], [7.908, 10.111, -13.6], [5.172, 6.037, -13.561], [2.502, 2.115, -13.471], [7.075, 0.525, -13.503], [4.367, 8.507, -13.45], [1.671, 4.518, -13.464], [4.345, 3.563, -12.938], [6.964, 7.559, -12.863], [1.713, 11.572, -12.813], [7.125, 4.605, -12.412], [4.473, 0.521, -12.34], [1.715, 8.664, -12.329], [6.11, 10.241, -12.07], [6.328, 2.302, -11.972], [3.382, 6.14, -11.861], [0.857, 6.313, -11.883], [3.665, 10.215, -11.792], [0.699, 2.139, -11.794], [5.083, 7.772, -11.289], [7.75, 11.893, -11.308], [2.296, 3.867, -11.201], [5.173, 4.736, -11.045], [7.753, 8.868, -11.034], [2.425, 0.758, -10.934], [4.156, 2.473, -10.476], [6.931, 6.324, -10.324], [1.832, 10.211, -10.091], [5.217, 9.992, -9.794], [1.872, 6.104, -9.69], [6.671, 1.678, -9.71], [5.993, 3.928, -8.693], [6.098, 7.979, -8.599], [2.054, 3.96, -8.594], [1.937, 0.085, -8.545], [2.068, 8.198, -8.498], [5.926, 11.864, -8.361], [0.013, 4.002, -7.211], [4.03, 4.009, -7.14], [-0.01, 11.999, -7.077], [8.104, 8.058, -7.095], [4.047, 8.005, -7.088], [3.882, 0.032, -7.043], [4.008, 2.041, -5.66], [4.026, 5.999, -5.685], [4.024, 10.027, -5.67], [8.005, 2.021, -5.709], [8.026, 6.001, -5.722], [8.036, 10.023, -5.643], [6.021, 10.034, -4.257], [6.021, 2.007, -4.257], [6.021, 6.021, -4.257], [2.007, 10.034, -4.257], [2.007, 2.007, -4.257], [2.007, 6.021, -4.257], [6.021, 0.0, -2.838], [6.021, 4.014, -2.838], [6.021, 8.028, -2.838], [2.007, 12.041, -2.838], [2.007, 4.014, -2.838], [2.007, 8.028, -2.838], [0.0, 8.028, -1.419], [0.0, 0.0, -1.419], [0.0, 4.014, -1.419], [4.014, 8.028, -1.419], [4.014, 0.0, -1.419], [4.014, 4.014, -1.419], [0.0, 10.034, 0.0], [0.0, 2.007, 0.0], [0.0, 6.021, 0.0], [4.014, 10.034, 0.0], [4.014, 2.007, 0.0], [4.014, 6.021, 0.0], [2.007, 6.021, 1.419], [2.007, 10.034, 1.419], [2.007, 2.007, 1.419], [6.021, 6.021, 1.419], [6.021, 10.034, 1.419], [6.021, 2.007, 1.419], [2.007, 8.028, 2.838], [2.007, 0.0, 2.838], [2.007, 4.014, 2.838], [6.021, 8.028, 2.838], [6.021, 0.0, 2.838], [6.021, 4.014, 2.838], [4.014, 4.014, 4.257], [4.014, 8.028, 4.257], [4.014, 0.0, 4.257], [8.028, 4.014, 4.257], [8.028, 8.028, 4.257], [8.028, 0.0, 4.257], [3.992, 6.032, 5.673], [4.024, 10.021, 5.645], [3.948, 2.008, 5.681], [8.121, 5.995, 5.691], [7.999, 10.069, 5.716], [7.967, 2.006, 5.718], [6.05, 5.918, 6.972], [2.049, 10.117, 7.076], [5.923, 1.996, 7.147], [5.954, 10.105, 7.146], [1.942, 1.95, 7.169], [2.071, 5.971, 7.229], [1.423, 8.111, 8.392], [6.002, 7.933, 8.435], [6.107, 4.025, 8.546], [2.391, -0.003, 8.547], [2.492, 3.911, 8.591], [5.615, 0.037, 8.679], [7.994, 0.656, 9.284], [3.648, 8.222, 9.371], [0.311, 3.199, 9.505], [5.398, 9.909, 10.002], [2.631, 5.941, 10.012], [5.06, 5.922, 10.019], [7.831, 9.838, 10.117], [4.148, 3.53, 10.519], [4.235, 0.45, 10.818], [6.864, 7.498, 10.784], [1.486, 11.451, 10.805], [1.567, 8.415, 10.965], [6.838, 4.482, 11.02], [3.42, 10.192, 11.488], [6.872, -0.07, 11.544], [0.665, 6.146, 11.539], [5.934, 2.208, 11.545], [1.492, 3.76, 11.644], [4.233, 7.756, 11.716], [0.743, 1.427, 11.853], [3.378, 5.252, 12.168], [6.075, 9.295, 12.229], [3.325, 2.174, 12.392], [6.037, 6.213, 12.63], [0.748, 10.236, 12.648], [5.121, 12.013, 13.165], [7.741, 3.91, 13.229], [2.43, 7.933, 13.268], [2.758, 11.92, 13.196], [5.212, 3.912, 13.207], [8.009, 7.947, 13.258], [1.525, 5.493, 13.915], [6.885, 1.551, 13.879], [4.229, 9.5, 13.93], [4.181, 6.502, 14.236], [6.883, 10.588, 14.148], [1.519, 2.451, 14.142], [6.875, 5.74, 14.82], [1.533, 9.78, 14.855], [4.195, 1.749, 14.776], [6.084, 8.208, 14.865], [0.755, 0.204, 14.792], [3.365, 4.164, 14.833], [0.711, 7.25, 15.461], [3.417, 11.303, 15.421], [6.042, 3.263, 15.406], [3.372, 8.267, 15.886], [6.059, 0.266, 15.842], [0.683, 4.207, 15.842], [5.081, 5.922, 16.495], [7.783, 9.967, 16.496], [2.421, 1.898, 16.44], [2.622, 5.912, 16.499], [5.348, 9.942, 16.483], [7.983, 1.901, 16.465], [1.565, 11.546, 17.145], [4.184, 3.471, 17.134], [6.87, 7.477, 17.166], [1.496, 8.526, 17.434], [4.206, 0.494, 17.416], [6.835, 4.483, 17.408], [4.187, 7.774, 18.113], [6.896, 11.765, 18.077], [1.509, 3.759, 18.07], [3.422, 10.224, 18.131], [6.065, 2.167, 18.08], [0.707, 6.185, 18.107], [6.07, 9.245, 18.698], [0.722, 1.246, 18.674], [3.381, 5.233, 18.703], [0.726, 10.275, 19.089], [3.397, 2.231, 19.136], [6.025, 6.239, 19.121], [2.425, 7.934, 19.776], [5.129, 11.972, 19.792], [7.76, 3.918, 19.742], [7.997, 7.894, 19.764], [2.701, 11.946, 19.775], [5.279, 3.891, 19.724], [6.897, 1.502, 20.34], [1.525, 5.497, 20.396], [4.232, 9.5, 20.457]]}}, {"contact_face": "(100)", "contact_strains_percent": [-4.2, -4.2], "area_angstrom2": 80.6, "formula": "Al40As35Rh50Si48", "electron_barrier_eV": 0.8, "hole_barrier_eV": 1.19, "interface_energy_J_per_m2": 1.32, "rough_electron_barriers_at_the_semiconductors_upper_and_lower_faces_from_the_field_in_its_middle_eV": [0.9, 0.7], "k_mesh": [4, 4, 1], "largest_force_eV_per_angstrom": 0.057, "relaxation_settled": true, "thickest_mixed_layer_angstrom": 0.0, "contact_atoms": 98, "contact_atoms_over_3.6_angstrom_from_the_semiconductors": 68, "structure_from_the_learned_potential": {"lattice_angstrom": [[4.014, 8.028, 0.0], [-8.028, 4.014, 0.0], [-1.716, 2.384, 37.474]], "species": ["Si", "Si", "Si", "Si", "Rh", "Rh", "Rh", "Rh", "Rh", "Rh", "Rh", "Rh", "Si", "Si", "Si", "Si", "Si", "Si", "Si", "Rh", "Si", "Rh", "Rh", "Rh", "Rh", "Al", "Al", "Al", "Al", "Al", "As", "As", "As", "As", "As", "Al", "Al", "Al", "Al", "Al", "As", "As", "As", "As", "As", "Al", "Al", "Al", "Al", "Al", "As", "As", "As", "As", "As", "Al", "Al", "Al", "Al", "Al", "As", "As", "As", "As", "As", "Al", "Al", "Al", "Al", "Al", "As", "As", "As", "As", "As", "Al", "Al", "Al", "Al", "Al", "As", "As", "As", "As", "As", "Al", "Al", "Al", "Al", "Al", "As", "As", "As", "As", "As", "Al", "Al", "Al", "Al", "Al", "Rh", "Rh", "Rh", "Rh", "Si", "Rh", "Si", "Si", "Si", "Si", "Si", "Si", "Si", "Rh", "Rh", "Rh", "Rh", "Rh", "Rh", "Rh", "Rh", "Si", "Si", "Si", "Si", "Si", "Si", "Si", "Si", "Rh", "Rh", "Rh", "Rh", "Rh", "Rh", "Rh", "Rh", "Si", "Si", "Si", "Si", "Si", "Si", "Si", "Si", "Rh", "Rh", "Rh", "Rh", "Rh", "Rh", "Rh", "Rh", "Si", "Si", "Si", "Si", "Si", "Si", "Si", "Si", "Rh", "Rh", "Rh", "Rh", "Rh", "Rh", "Rh", "Rh", "Si", "Si", "Si", "Si"], "cartesian_positions_angstrom": [[-4.859, 4.019, -14.628], [1.169, 5.997, -14.627], [-2.851, 7.996, -14.58], [-0.885, 2.033, -14.585], [-4.397, 9.79, -14.444], [-2.425, 3.85, -14.417], [-0.39, 7.762, -14.34], [-6.38, 5.786, -14.346], [-0.378, 0.218, -13.082], [-4.43, 2.257, -13.036], [1.627, 4.267, -13.011], [-2.446, 6.273, -12.838], [-2.751, 10.496, -12.772], [-0.749, 4.459, -12.695], [1.274, 8.42, -12.588], [-4.781, 6.478, -12.51], [2.675, 6.26, -12.166], [-1.332, 8.255, -12.108], [0.581, 2.156, -12.113], [-1.826, 2.44, -12.059], [-3.418, 4.19, -12.051], [0.227, 6.439, -11.807], [-3.711, 8.607, -11.768], [-5.782, 4.446, -11.784], [0.099, 3.749, -10.445], [-1.648, 6.118, -10.215], [-2.411, 9.927, -10.122], [-6.227, 6.0, -9.892], [1.633, 6.029, -9.859], [-1.706, 2.068, -9.754], [-6.099, 3.904, -8.621], [-1.942, 8.017, -8.595], [-1.994, 4.194, -8.55], [-6.02, 8.03, -8.492], [2.042, 8.03, -8.467], [-4.063, 4.001, -7.173], [-3.914, 7.993, -7.126], [-0.024, 4.04, -7.063], [0.002, 8.06, -7.084], [-4.01, 12.002, -7.054], [0.002, 10.066, -5.698], [-4.028, 5.995, -5.721], [-4.009, 9.984, -5.684], [-0.002, 1.999, -5.687], [0.007, 6.052, -5.668], [2.007, 6.021, -4.257], [-2.007, 2.007, -4.257], [-2.007, 6.021, -4.257], [-2.007, 10.034, -4.257], [-6.021, 6.021, -4.257], [2.007, 8.028, -2.838], [-2.007, 4.014, -2.838], [-2.007, 8.028, -2.838], [-6.021, 4.014, -2.838], [2.007, 4.014, -2.838], [-4.014, 8.028, -1.419], [4.014, 8.028, -1.419], [0.0, 4.014, -1.419], [0.0, 8.028, -1.419], [-4.014, 4.014, -1.419], [-4.014, 10.034, 0.0], [0.0, 2.007, 0.0], [0.0, 6.021, 0.0], [-4.014, 2.007, 0.0], [-4.014, 6.021, 0.0], [-2.007, 6.021, 1.419], [-2.007, 10.034, 1.419], [-6.021, 6.021, 1.419], [2.007, 6.021, 1.419], [-2.007, 2.007, 1.419], [-2.007, 8.028, 2.838], [-6.021, 4.014, 2.838], [2.007, 4.014, 2.838], [2.007, 8.028, 2.838], [-2.007, 4.014, 2.838], [0.0, 4.014, 4.257], [0.0, 8.028, 4.257], [-4.014, 4.014, 4.257], [-4.014, 8.028, 4.257], [0.0, 0.0, 4.257], [0.056, 6.003, 5.671], [-4.0, 1.994, 5.658], [-4.031, 6.058, 5.727], [-4.088, 10.02, 5.682], [0.058, 2.02, 5.707], [-2.044, 9.875, 6.966], [-1.954, 6.037, 7.032], [-1.975, 1.957, 7.049], [1.992, 5.966, 7.207], [-6.004, 6.136, 7.25], [-6.072, 3.914, 8.283], [-2.001, 3.999, 8.384], [1.901, 8.018, 8.525], [-1.987, 8.006, 8.506], [1.799, 4.118, 8.929], [-0.009, 0.114, 9.684], [-3.997, 3.686, 9.703], [-3.529, 6.818, 10.04], [-0.052, 8.33, 10.072], [-0.383, 4.527, 10.157], [-5.614, 5.602, 10.203], [-5.404, 8.352, 11.38], [-1.439, 6.4, 11.619], [-3.573, 2.296, 11.676], [-1.212, 2.089, 11.895], [-7.621, 4.4, 11.938], [0.946, 6.133, 11.931], [-5.204, 4.098, 11.958], [-3.078, 8.235, 12.048], [-4.593, 10.355, 12.338], [-6.47, 6.422, 12.405], [-2.52, 4.349, 12.394], [-0.586, 8.407, 12.642], [-0.043, 4.115, 12.719], [-4.046, 6.143, 12.808], [1.857, 8.111, 12.92], [-2.12, 10.187, 12.953], [-2.102, 2.678, 14.166], [-4.168, 8.693, 14.173], [-0.102, 6.638, 14.241], [-6.058, 4.689, 14.265], [-0.4, 0.812, 14.412], [-2.456, 6.825, 14.464], [-4.432, 2.838, 14.494], [1.527, 4.825, 14.475], [-5.061, 6.635, 15.127], [-3.09, 10.626, 15.164], [-1.074, 4.599, 15.129], [0.956, 8.613, 15.159], [2.482, 6.827, 15.449], [0.457, 2.829, 15.417], [-1.549, 8.826, 15.428], [-3.518, 4.842, 15.452], [-5.527, 8.318, 16.768], [-7.536, 4.324, 16.78], [-1.513, 6.325, 16.787], [-3.514, 2.3, 16.764], [0.829, 6.167, 17.04], [-1.169, 2.154, 17.043], [-3.183, 8.171, 17.047], [-5.192, 4.167, 17.026], [-4.576, 10.407, 17.718], [-6.58, 6.39, 17.707], [-0.56, 8.399, 17.715], [-2.565, 4.386, 17.72], [-0.079, 4.164, 17.998], [1.925, 8.182, 17.998], [-4.097, 6.171, 18.003], [-2.085, 10.192, 17.988], [-4.112, 8.689, 19.33], [-6.122, 4.682, 19.337], [-0.099, 6.685, 19.332], [-2.105, 2.672, 19.336], [1.569, 4.829, 19.607], [-0.436, 0.813, 19.612], [-2.442, 6.833, 19.608], [-4.453, 2.828, 19.606], [-5.066, 6.611, 20.302], [-3.059, 10.625, 20.278], [-1.052, 4.605, 20.287], [0.961, 8.609, 20.298], [2.492, 6.828, 20.534], [0.478, 2.819, 20.56], [-1.531, 8.84, 20.544], [-3.538, 4.831, 20.549], [-5.521, 8.363, 21.894], [-7.527, 4.297, 21.902], [-1.514, 6.318, 21.895], [-3.538, 2.319, 21.882], [0.839, 6.15, 22.191], [-1.177, 2.164, 22.143], [-3.176, 8.199, 22.152], [-5.182, 4.147, 22.188]]}, "structure_relaxed_in_r2scan": {"lattice_angstrom": [[4.014, 8.028, 0.0], [-8.028, 4.014, 0.0], [-1.759, 2.309, 37.436]], "species": ["Si", "Si", "Si", "Si", "Rh", "Rh", "Rh", "Rh", "Rh", "Rh", "Rh", "Rh", "Si", "Si", "Si", "Si", "Si", "Si", "Si", "Rh", "Si", "Rh", "Rh", "Rh", "Rh", "Al", "Al", "Al", "Al", "Al", "As", "As", "As", "As", "As", "Al", "Al", "Al", "Al", "Al", "As", "As", "As", "As", "As", "Al", "Al", "Al", "Al", "Al", "As", "As", "As", "As", "As", "Al", "Al", "Al", "Al", "Al", "As", "As", "As", "As", "As", "Al", "Al", "Al", "Al", "Al", "As", "As", "As", "As", "As", "Al", "Al", "Al", "Al", "Al", "As", "As", "As", "As", "As", "Al", "Al", "Al", "Al", "Al", "As", "As", "As", "As", "As", "Al", "Al", "Al", "Al", "Al", "Rh", "Rh", "Rh", "Rh", "Si", "Rh", "Si", "Si", "Si", "Si", "Si", "Si", "Si", "Rh", "Rh", "Rh", "Rh", "Rh", "Rh", "Rh", "Rh", "Si", "Si", "Si", "Si", "Si", "Si", "Si", "Si", "Rh", "Rh", "Rh", "Rh", "Rh", "Rh", "Rh", "Rh", "Si", "Si", "Si", "Si", "Si", "Si", "Si", "Si", "Rh", "Rh", "Rh", "Rh", "Rh", "Rh", "Rh", "Rh", "Si", "Si", "Si", "Si", "Si", "Si", "Si", "Si", "Rh", "Rh", "Rh", "Rh", "Rh", "Rh", "Rh", "Rh", "Si", "Si", "Si", "Si"], "cartesian_positions_angstrom": [[-4.853, 4.12, -14.618], [1.172, 6.094, -14.63], [-2.837, 8.092, -14.575], [-0.876, 2.124, -14.61], [-4.402, 9.875, -14.483], [-2.402, 3.945, -14.413], [-0.381, 7.846, -14.347], [-6.418, 5.873, -14.444], [-0.359, 0.3, -13.129], [-4.374, 2.349, -13.065], [1.67, 4.325, -13.032], [-2.398, 6.386, -12.808], [-2.694, 10.59, -12.836], [-0.713, 4.539, -12.694], [1.28, 8.501, -12.573], [-4.734, 6.575, -12.602], [2.68, 6.364, -12.224], [-1.277, 8.366, -12.076], [0.627, 2.226, -12.146], [-1.791, 2.526, -12.07], [-3.385, 4.286, -12.054], [0.282, 6.496, -11.795], [-3.697, 8.769, -11.763], [-5.727, 4.569, -11.891], [0.159, 3.766, -10.45], [-1.588, 6.103, -10.218], [-2.632, 9.805, -9.889], [-6.275, 5.894, -9.893], [1.786, 5.918, -9.905], [-1.617, 2.063, -9.772], [-6.118, 3.838, -8.574], [-1.953, 7.915, -8.51], [-2.019, 4.17, -8.557], [-6.039, 7.934, -8.469], [2.054, 7.988, -8.515], [-4.062, 3.973, -7.17], [-3.948, 7.946, -7.097], [-0.046, 4.023, -7.063], [0.038, 8.038, -7.089], [-4.032, 11.984, -7.044], [0.006, 10.044, -5.689], [-4.037, 5.955, -5.693], [-4.017, 9.964, -5.671], [-0.008, 1.989, -5.676], [0.012, 6.035, -5.661], [2.007, 6.021, -4.257], [-2.007, 2.007, -4.257], [-2.007, 6.021, -4.257], [-2.007, 10.034, -4.257], [-6.021, 6.021, -4.257], [2.007, 8.028, -2.838], [-2.007, 4.014, -2.838], [-2.007, 8.028, -2.838], [-6.021, 4.014, -2.838], [2.007, 4.014, -2.838], [-4.014, 8.028, -1.419], [4.014, 8.028, -1.419], [0.0, 4.014, -1.419], [0.0, 8.028, -1.419], [-4.014, 4.014, -1.419], [-4.014, 10.034, 0.0], [0.0, 2.007, 0.0], [0.0, 6.021, 0.0], [-4.014, 2.007, 0.0], [-4.014, 6.021, 0.0], [-2.007, 6.021, 1.419], [-2.007, 10.034, 1.419], [-6.021, 6.021, 1.419], [2.007, 6.021, 1.419], [-2.007, 2.007, 1.419], [-2.007, 8.028, 2.838], [-6.021, 4.014, 2.838], [2.007, 4.014, 2.838], [2.007, 8.028, 2.838], [-2.007, 4.014, 2.838], [0.0, 4.014, 4.257], [0.0, 8.028, 4.257], [-4.014, 4.014, 4.257], [-4.014, 8.028, 4.257], [0.0, 0.0, 4.257], [0.069, 6.002, 5.664], [-3.994, 1.998, 5.649], [-4.037, 6.055, 5.714], [-4.084, 10.027, 5.678], [0.068, 2.019, 5.698], [-2.035, 9.893, 6.965], [-1.951, 6.041, 7.02], [-1.969, 1.958, 7.051], [2.0, 5.952, 7.224], [-5.993, 6.146, 7.265], [-6.065, 3.936, 8.306], [-1.999, 4.0, 8.379], [1.9, 8.015, 8.526], [-1.969, 8.014, 8.48], [1.778, 4.115, 8.944], [-0.013, 0.122, 9.689], [-3.979, 3.669, 9.714], [-3.473, 6.795, 10.041], [-0.055, 8.329, 10.076], [-0.383, 4.606, 10.142], [-5.594, 5.619, 10.214], [-5.405, 8.333, 11.385], [-1.449, 6.401, 11.65], [-3.559, 2.293, 11.694], [-1.205, 2.09, 11.913], [-7.607, 4.408, 11.94], [0.953, 6.161, 11.933], [-5.182, 4.113, 11.964], [-3.068, 8.255, 12.01], [-4.586, 10.363, 12.31], [-6.479, 6.429, 12.429], [-2.521, 4.334, 12.421], [-0.59, 8.421, 12.648], [-0.048, 4.138, 12.686], [-4.045, 6.136, 12.786], [1.872, 8.133, 12.956], [-2.121, 10.21, 12.962], [-2.084, 2.666, 14.193], [-4.163, 8.67, 14.142], [-0.097, 6.617, 14.229], [-6.069, 4.683, 14.273], [-0.401, 0.808, 14.445], [-2.45, 6.812, 14.435], [-4.416, 2.833, 14.483], [1.534, 4.804, 14.468], [-5.054, 6.631, 15.136], [-3.099, 10.608, 15.177], [-1.061, 4.59, 15.141], [0.95, 8.594, 15.187], [2.484, 6.801, 15.441], [0.48, 2.821, 15.428], [-1.55, 8.808, 15.4], [-3.509, 4.842, 15.433], [-5.553, 8.334, 16.788], [-7.576, 4.343, 16.795], [-1.538, 6.348, 16.791], [-3.556, 2.323, 16.776], [0.8, 6.16, 17.022], [-1.207, 2.153, 17.01], [-3.21, 8.166, 17.021], [-5.23, 4.168, 16.982], [-4.604, 10.415, 17.737], [-6.611, 6.4, 17.738], [-0.589, 8.409, 17.741], [-2.595, 4.397, 17.735], [-0.133, 4.163, 17.966], [1.871, 8.174, 17.959], [-4.148, 6.165, 17.963], [-2.139, 10.188, 17.942], [-4.104, 8.654, 19.323], [-6.108, 4.644, 19.34], [-0.088, 6.645, 19.344], [-2.09, 2.635, 19.335], [1.58, 4.821, 19.551], [-0.428, 0.803, 19.543], [-2.438, 6.829, 19.54], [-4.443, 2.826, 19.528], [-5.059, 6.594, 20.299], [-3.059, 10.609, 20.26], [-1.046, 4.583, 20.299], [0.96, 8.592, 20.288], [2.52, 6.823, 20.486], [0.516, 2.813, 20.49], [-1.515, 8.842, 20.469], [-3.505, 4.827, 20.481], [-5.55, 8.38, 21.873], [-7.552, 4.316, 21.867], [-1.56, 6.364, 21.863], [-3.584, 2.334, 21.835], [0.799, 6.157, 22.103], [-1.218, 2.162, 22.039], [-3.206, 8.222, 22.094], [-5.206, 4.164, 22.117]]}}, {"contact_face": "(100)", "contact_strains_percent": [-4.2, -4.2], "area_angstrom2": 80.6, "formula": "Al40As35Rh49Si47", "electron_barrier_eV": 0.89, "hole_barrier_eV": 1.1, "interface_energy_J_per_m2": 1.38, "rough_electron_barriers_at_the_semiconductors_upper_and_lower_faces_from_the_field_in_its_middle_eV": [0.69, 1.09], "k_mesh": [4, 4, 1], "largest_force_eV_per_angstrom": 0.076, "relaxation_settled": true, "thickest_mixed_layer_angstrom": 0.0, "contact_atoms": 96, "contact_atoms_over_3.6_angstrom_from_the_semiconductors": 63, "structure_from_the_learned_potential": {"lattice_angstrom": [[4.014, 8.028, 0.0], [-8.028, 4.014, 0.0], [0.109, 2.153, 37.153]], "species": ["Si", "Si", "Si", "Si", "Rh", "Rh", "Rh", "Rh", "Rh", "Rh", "Rh", "Rh", "Si", "Si", "Si", "Si", "Si", "Rh", "Si", "Si", "Rh", "Rh", "Rh", "Al", "Al", "Al", "Al", "Al", "As", "As", "As", "As", "As", "Al", "Al", "Al", "Al", "Al", "As", "As", "As", "As", "As", "Al", "Al", "Al", "Al", "Al", "As", "As", "As", "As", "As", "Al", "Al", "Al", "Al", "Al", "As", "As", "As", "As", "As", "Al", "Al", "Al", "Al", "Al", "As", "As", "As", "As", "As", "Al", "Al", "Al", "Al", "Al", "As", "As", "As", "As", "As", "Al", "Al", "Al", "Al", "Al", "As", "As", "As", "As", "As", "Al", "Al", "Al", "Al", "Al", "Rh", "Rh", "Rh", "Rh", "Rh", "Si", "Si", "Si", "Si", "Si", "Si", "Si", "Si", "Rh", "Rh", "Rh", "Rh", "Rh", "Rh", "Rh", "Rh", "Si", "Si", "Si", "Si", "Si", "Si", "Si", "Si", "Rh", "Rh", "Rh", "Rh", "Rh", "Rh", "Rh", "Rh", "Si", "Si", "Si", "Si", "Si", "Si", "Si", "Si", "Rh", "Rh", "Rh", "Rh", "Rh", "Rh", "Rh", "Rh", "Si", "Si", "Si", "Si", "Si", "Si", "Si", "Si", "Rh", "Rh", "Rh", "Rh", "Rh", "Rh", "Rh", "Rh", "Si", "Si", "Si", "Si"], "cartesian_positions_angstrom": [[-0.23, 0.788, -14.315], [1.766, 4.831, -14.288], [-4.279, 2.776, -14.221], [-2.265, 6.742, -14.159], [-4.438, 10.392, -14.152], [-2.508, 4.316, -14.09], [-6.481, 6.322, -14.052], [-0.523, 8.305, -13.95], [2.011, 8.389, -12.769], [-0.052, 4.372, -12.747], [-2.05, 10.372, -12.609], [-3.986, 6.295, -12.559], [-1.84, 2.751, -12.446], [-3.78, 8.647, -12.316], [-5.794, 4.703, -12.27], [0.08, 6.651, -12.131], [-6.067, 7.405, -11.903], [2.219, 5.743, -11.844], [-4.085, 11.38, -11.814], [0.049, 9.26, -11.766], [0.176, 1.752, -11.598], [-3.83, 3.526, -11.419], [-1.77, 7.823, -11.3], [-2.042, 5.328, -11.144], [-1.71, 10.188, -10.065], [-1.701, 1.94, -9.94], [-6.522, 5.963, -9.648], [2.038, 5.949, -9.582], [-1.994, 4.096, -8.752], [-1.98, 8.061, -8.753], [-6.022, 3.966, -8.422], [1.99, 8.056, -8.411], [-6.045, 7.94, -8.296], [-3.892, 7.987, -7.161], [-0.095, 8.065, -7.159], [-3.914, 4.025, -7.156], [-0.119, 4.051, -7.068], [4.002, 7.994, -7.0], [0.001, 10.052, -5.704], [-3.98, 6.007, -5.701], [-4.003, 9.969, -5.675], [-0.018, 2.021, -5.664], [-0.026, 6.071, -5.688], [2.007, 6.021, -4.257], [-2.007, 2.007, -4.257], [-2.007, 6.021, -4.257], [-2.007, 10.034, -4.257], [-6.021, 6.021, -4.257], [2.007, 8.028, -2.838], [-2.007, 4.014, -2.838], [-2.007, 8.028, -2.838], [-6.021, 4.014, -2.838], [2.007, 4.014, -2.838], [-4.014, 8.028, -1.419], [4.014, 8.028, -1.419], [0.0, 4.014, -1.419], [0.0, 8.028, -1.419], [-4.014, 4.014, -1.419], [-4.014, 10.034, 0.0], [0.0, 2.007, 0.0], [0.0, 6.021, 0.0], [-4.014, 2.007, 0.0], [-4.014, 6.021, 0.0], [-2.007, 6.021, 1.419], [-2.007, 10.034, 1.419], [-6.021, 6.021, 1.419], [2.007, 6.021, 1.419], [-2.007, 2.007, 1.419], [-2.007, 8.028, 2.838], [-6.021, 4.014, 2.838], [2.007, 4.014, 2.838], [2.007, 8.028, 2.838], [-2.007, 4.014, 2.838], [0.0, 4.014, 4.257], [0.0, 8.028, 4.257], [-4.014, 4.014, 4.257], [-4.014, 8.028, 4.257], [0.0, 0.0, 4.257], [-0.074, 6.018, 5.698], [-3.955, 2.02, 5.694], [-3.99, 5.995, 5.727], [-4.044, 10.037, 5.646], [0.024, 2.017, 5.693], [1.958, 6.052, 7.024], [-2.01, 10.076, 7.004], [-6.0, 6.038, 7.111], [-1.95, 2.041, 7.147], [-2.023, 5.871, 7.221], [-2.074, 8.039, 8.372], [1.961, 4.075, 8.464], [2.116, 8.034, 8.47], [-6.077, 3.978, 8.539], [-1.905, 3.915, 8.789], [0.027, 8.269, 9.634], [-4.05, 8.584, 9.737], [-4.103, 3.564, 10.031], [-4.056, 11.784, 10.11], [0.404, 3.634, 10.317], [-1.781, 9.895, 10.389], [-2.053, 3.885, 11.459], [-6.269, 5.928, 11.708], [-4.21, 9.904, 11.768], [-0.148, 7.964, 11.935], [-0.394, 5.635, 11.958], [-2.377, 1.515, 11.953], [-4.446, 7.474, 12.022], [-6.338, 3.545, 12.018], [-4.126, 4.96, 12.376], [1.839, 6.916, 12.553], [-2.176, 8.93, 12.595], [-0.155, 2.905, 12.687], [-0.394, 0.462, 12.802], [1.589, 4.498, 12.873], [-4.336, 2.545, 12.87], [-2.398, 6.431, 12.93], [-5.886, 4.484, 14.229], [-1.863, 2.47, 14.238], [-3.888, 8.472, 14.257], [0.119, 6.459, 14.318], [-3.718, 10.834, 14.44], [-5.727, 6.82, 14.474], [0.29, 8.83, 14.476], [-1.714, 4.818, 14.532], [-1.945, 7.442, 15.208], [2.079, 5.433, 15.186], [-3.944, 3.441, 15.157], [0.084, 1.402, 15.174], [0.303, 3.874, 15.452], [-3.733, 5.911, 15.478], [2.314, 7.914, 15.437], [-1.714, 9.925, 15.445], [-0.208, 7.91, 16.802], [-4.233, 9.905, 16.789], [-2.226, 3.878, 16.798], [-6.244, 5.883, 16.803], [-0.364, 5.556, 17.043], [-4.389, 7.562, 17.071], [-2.369, 1.531, 17.061], [-6.391, 3.54, 17.06], [1.863, 6.943, 17.741], [-2.154, 8.953, 17.738], [-0.146, 2.924, 17.74], [-4.156, 4.936, 17.75], [-2.363, 6.466, 18.008], [1.638, 4.458, 18.015], [-4.377, 2.446, 18.015], [-0.368, 0.437, 18.014], [0.142, 6.481, 19.354], [-3.872, 8.49, 19.348], [-1.856, 2.466, 19.356], [-5.886, 4.468, 19.345], [-1.715, 4.813, 19.625], [-5.729, 6.814, 19.624], [0.292, 8.828, 19.629], [-3.72, 10.828, 19.644], [-1.951, 7.436, 20.314], [2.082, 5.424, 20.322], [-3.956, 3.422, 20.291], [0.063, 1.402, 20.337], [0.29, 3.899, 20.572], [-3.724, 5.9, 20.541], [2.297, 7.892, 20.553], [-1.718, 9.923, 20.578], [-0.229, 7.919, 21.899], [-4.213, 9.876, 21.942], [-2.266, 3.881, 21.9], [-6.189, 5.876, 21.894], [-0.378, 5.566, 22.163], [-4.375, 7.537, 22.228], [-2.413, 1.531, 22.19], [-6.367, 3.512, 22.197]]}, "structure_relaxed_in_r2scan": {"lattice_angstrom": [[4.014, 8.028, 0.0], [-8.028, 4.014, 0.0], [0.144, 2.19, 37.107]], "species": ["Si", "Si", "Si", "Si", "Rh", "Rh", "Rh", "Rh", "Rh", "Rh", "Rh", "Rh", "Si", "Si", "Si", "Si", "Si", "Rh", "Si", "Si", "Rh", "Rh", "Rh", "Al", "Al", "Al", "Al", "Al", "As", "As", "As", "As", "As", "Al", "Al", "Al", "Al", "Al", "As", "As", "As", "As", "As", "Al", "Al", "Al", "Al", "Al", "As", "As", "As", "As", "As", "Al", "Al", "Al", "Al", "Al", "As", "As", "As", "As", "As", "Al", "Al", "Al", "Al", "Al", "As", "As", "As", "As", "As", "Al", "Al", "Al", "Al", "Al", "As", "As", "As", "As", "As", "Al", "Al", "Al", "Al", "Al", "As", "As", "As", "As", "As", "Al", "Al", "Al", "Al", "Al", "Rh", "Rh", "Rh", "Rh", "Rh", "Si", "Si", "Si", "Si", "Si", "Si", "Si", "Si", "Rh", "Rh", "Rh", "Rh", "Rh", "Rh", "Rh", "Rh", "Si", "Si", "Si", "Si", "Si", "Si", "Si", "Si", "Rh", "Rh", "Rh", "Rh", "Rh", "Rh", "Rh", "Rh", "Si", "Si", "Si", "Si", "Si", "Si", "Si", "Si", "Rh", "Rh", "Rh", "Rh", "Rh", "Rh", "Rh", "Rh", "Si", "Si", "Si", "Si", "Si", "Si", "Si", "Si", "Rh", "Rh", "Rh", "Rh", "Rh", "Rh", "Rh", "Rh", "Si", "Si", "Si", "Si"], "cartesian_positions_angstrom": [[-0.232, 0.778, -14.281], [1.753, 4.814, -14.271], [-4.292, 2.773, -14.186], [-2.282, 6.739, -14.148], [-4.456, 10.374, -14.164], [-2.529, 4.319, -14.078], [-6.504, 6.336, -14.04], [-0.55, 8.317, -13.955], [1.997, 8.325, -12.802], [-0.056, 4.337, -12.742], [-2.082, 10.342, -12.585], [-4.01, 6.26, -12.54], [-1.857, 2.697, -12.462], [-3.79, 8.598, -12.384], [-5.802, 4.661, -12.293], [0.07, 6.621, -12.145], [-6.062, 7.394, -11.87], [2.227, 5.734, -11.852], [-4.099, 11.38, -11.779], [0.055, 9.204, -11.765], [0.168, 1.752, -11.596], [-3.847, 3.448, -11.43], [-1.776, 7.787, -11.322], [-2.068, 5.277, -11.171], [-1.663, 10.187, -10.055], [-1.734, 2.037, -9.929], [-6.553, 5.978, -9.632], [2.059, 5.98, -9.584], [-1.955, 4.158, -8.689], [-1.971, 8.084, -8.765], [-6.013, 3.98, -8.417], [1.984, 8.097, -8.423], [-6.04, 7.958, -8.286], [-3.886, 7.992, -7.16], [-0.089, 8.081, -7.154], [-3.905, 4.036, -7.154], [-0.104, 4.076, -7.043], [3.997, 8.003, -7.01], [0.001, 10.064, -5.691], [-3.981, 6.016, -5.69], [-4.004, 9.978, -5.671], [-0.015, 2.027, -5.659], [-0.016, 6.092, -5.666], [2.007, 6.021, -4.257], [-2.007, 2.007, -4.257], [-2.007, 6.021, -4.257], [-2.007, 10.034, -4.257], [-6.021, 6.021, -4.257], [2.007, 8.028, -2.838], [-2.007, 4.014, -2.838], [-2.007, 8.028, -2.838], [-6.021, 4.014, -2.838], [2.007, 4.014, -2.838], [-4.014, 8.028, -1.419], [4.014, 8.028, -1.419], [0.0, 4.014, -1.419], [0.0, 8.028, -1.419], [-4.014, 4.014, -1.419], [-4.014, 10.034, 0.0], [0.0, 2.007, 0.0], [0.0, 6.021, 0.0], [-4.014, 2.007, 0.0], [-4.014, 6.021, 0.0], [-2.007, 6.021, 1.419], [-2.007, 10.034, 1.419], [-6.021, 6.021, 1.419], [2.007, 6.021, 1.419], [-2.007, 2.007, 1.419], [-2.007, 8.028, 2.838], [-6.021, 4.014, 2.838], [2.007, 4.014, 2.838], [2.007, 8.028, 2.838], [-2.007, 4.014, 2.838], [0.0, 4.014, 4.257], [0.0, 8.028, 4.257], [-4.014, 4.014, 4.257], [-4.014, 8.028, 4.257], [0.0, 0.0, 4.257], [-0.07, 6.021, 5.687], [-3.949, 2.018, 5.687], [-3.984, 5.996, 5.722], [-4.053, 10.036, 5.642], [0.03, 2.015, 5.693], [1.95, 6.043, 7.042], [-2.011, 10.076, 6.987], [-5.99, 6.035, 7.13], [-1.943, 2.033, 7.16], [-2.012, 5.885, 7.223], [-2.079, 8.054, 8.366], [1.959, 4.071, 8.483], [2.124, 8.03, 8.487], [-6.08, 3.968, 8.543], [-1.882, 3.918, 8.78], [0.032, 8.332, 9.63], [-4.042, 8.566, 9.742], [-4.064, 3.547, 10.008], [-4.032, 11.841, 10.152], [0.38, 3.591, 10.331], [-1.784, 9.926, 10.382], [-2.04, 3.875, 11.475], [-6.296, 5.903, 11.73], [-4.218, 9.884, 11.776], [-0.14, 7.971, 11.921], [-0.368, 5.648, 11.937], [-2.374, 1.515, 11.96], [-4.462, 7.444, 11.988], [-6.344, 3.533, 12.036], [-4.12, 4.954, 12.319], [1.826, 6.914, 12.585], [-2.167, 8.926, 12.606], [-0.166, 2.901, 12.723], [-0.402, 0.446, 12.814], [1.591, 4.497, 12.876], [-4.344, 2.54, 12.87], [-2.389, 6.428, 12.931], [-5.923, 4.458, 14.242], [-1.904, 2.45, 14.261], [-3.899, 8.445, 14.239], [0.092, 6.458, 14.346], [-3.737, 10.81, 14.47], [-5.742, 6.794, 14.454], [0.281, 8.818, 14.489], [-1.722, 4.805, 14.519], [-1.961, 7.427, 15.238], [2.073, 5.41, 15.199], [-3.968, 3.436, 15.181], [0.057, 1.389, 15.203], [0.291, 3.846, 15.42], [-3.747, 5.894, 15.454], [2.301, 7.883, 15.43], [-1.723, 9.898, 15.431], [-0.186, 7.938, 16.832], [-4.214, 9.918, 16.804], [-2.201, 3.903, 16.804], [-6.217, 5.899, 16.807], [-0.364, 5.58, 17.01], [-4.395, 7.574, 17.052], [-2.378, 1.556, 17.036], [-6.399, 3.557, 17.038], [1.873, 6.955, 17.772], [-2.145, 8.977, 17.761], [-0.134, 2.94, 17.759], [-4.148, 4.953, 17.772], [-2.374, 6.504, 17.971], [1.629, 4.492, 17.978], [-4.384, 2.498, 17.983], [-0.376, 0.482, 17.974], [0.104, 6.457, 19.356], [-3.903, 8.477, 19.345], [-1.887, 2.454, 19.36], [-5.921, 4.459, 19.355], [-1.712, 4.803, 19.579], [-5.727, 6.808, 19.58], [0.289, 8.813, 19.568], [-3.725, 10.819, 19.589], [-1.963, 7.429, 20.308], [2.064, 5.412, 20.324], [-3.968, 3.415, 20.29], [0.042, 1.392, 20.355], [0.29, 3.862, 20.534], [-3.718, 5.874, 20.496], [2.288, 7.858, 20.496], [-1.719, 9.895, 20.523], [-0.213, 7.945, 21.878], [-4.189, 9.896, 21.91], [-2.251, 3.909, 21.885], [-6.156, 5.908, 21.886], [-0.369, 5.586, 22.12], [-4.36, 7.562, 22.19], [-2.41, 1.553, 22.115], [-6.349, 3.537, 22.128]]}}], "notes_on_the_results": {"notes": ["the search could add or remove atoms at the chemical potentials given, as if from a reservoir, and the interface energy includes what that gained; had the two crystals been their only source, with pure elements left over, the same cells would give 1.94 J/m², or less if those elements reacted in turn"]}, "run_times": ["structure search with the learned potential PET-MAD, 4 runs (171 to 212 atoms): 769 to 1,329 s each on 16 vCPUs (AMD EPYC, Intel Xeon).", "r²SCAN relaxation in our DFT code, 4 runs (171 to 212 atoms): 217 to 752 s each on 16 vCPUs (AMD EPYC).", "r²SCAN single point in our DFT code (212 atoms): 253 s on 60 vCPUs (AMD EPYC).", "r²SCAN single point in our DFT code, 3 runs (171 to 193 atoms): 263 to 509 s each on 16 vCPUs (AMD EPYC, Intel Xeon)."]}